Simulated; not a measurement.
{"formula": "BaMgB2O5", "space_group": "P2_1/c", "property": "lattice thermal conductivity", "of": {"temperature_K": 600}, "method": {"name": "the phonons' Boltzmann equation with three-phonon, four-phonon and isotope scattering, and wave-like tunnelling between branches, on forces from r²SCAN", "program": "The DFT code, phono3py 4.13 and FourPhonon 1.3, with our own scripts for the force constants", "known_error": "In our test of r²SCAN near 300 K on 7 crystals with such strongly damped phonons, it was typically a factor of 1.4 from the measured value, and mostly too low."}, "notes": ["The crystal is taken as perfectly ordered, and any mixing of its elements on one kind of site, as in a solid solution, would usually lower the conductivity, and greatly if their masses differ widely.", "The conductivity is a mean over directions, for the perfect lattice as it is at 0 K, whether or not that survives to this temperature.", "The force constants were fitted to the forces in 70 randomly displaced supercells, with Born charges found by perturbation theory with r²SCAN.", "The strongest bonds set the cubic forces' share, which says little of a loosely held atom.", "The carriers' medians are weighted by the heat that each mode carries, and that of the free path needn't be the product of the other two. These medians follow whichever modes still carry the heat, so more scattering can raise them.", "Branches are counted from the lowest at each wavevector.", "The phonons' mesh has 147 wavevectors, and a listed mode's share of the heat is that of all its equivalent wavevectors together. The modes nearest Γ also stand for the longer waves that the mesh misses, so their shares, and those of the lowest frequencies, depend on the mesh. The four-phonon rates are sampled at random, so the lifetime and share of a mode that is scattered mostly that way can be far off.", "Tunnelling between branches is in the conductivity, and is left out of the shares of the heat and of the medians.", "Wavevectors q are in the reciprocal axes of the conventional cell.", "The remaining notes are on the crystal's structure and ground state.", "The gap in r²SCAN is typically 20 to 30% too narrow, by our tests."], "caution": "Some of these results are doubtful; see the notes after them.", "structure": {"cell": {"a": 6.956, "b": 5.404, "c": 12.137, "beta": 103.75}, "sites": [["Ba", "4e", 0.1749, 0.1073, 0.1834], ["Mg", "4e", 0.3535, 0.5916, 0.3963], ["B", "4e", 0.2087, 0.0914, 0.4393], ["B", "4e", 0.369, 0.6386, 0.1202], ["O", "4e", 0.1528, 0.1811, 0.8947], ["O", "4e", 0.1655, 0.6203, 0.8785], ["O", "4e", 0.3192, 0.08, 0.5535], ["O", "4e", 0.3624, 0.6214, 0.2301], ["O", "4e", 0.4146, 0.6513, 0.5697]], "relaxed_in": "r²SCAN", "starting_structure": "a guess, made by putting other elements into another crystal's structure, and relaxing or resizing it with learned potentials"}, "values": {"conductivity_W_per_m_K": 1.2, "conductivity_by_axis_W_per_m_K": {"a": 0.81, "b": 1.5, "c": 1.2}, "principal_conductivities_W_per_m_K": [0.81, 1.3, 1.5], "isotopically_pure_conductivity_W_per_m_K": 1.2, "conductivity_in_100_nm_grains_W_per_m_K": 1.1, "conductivity_by_axis_within_one_100_nm_grain_W_per_m_K": {"a": 0.71, "b": 1.4, "c": 1.2}, "frequency_below_which_heat_is_carried_in_100_nm_grains_cm-1": {"50%": 54, "90%": 294}, "percent_of_heat_by_the_lowest_three_branches_in_100_nm_grains": 62, "lattice_thermal_diffusivity_mm2_per_s": 0.42, "isochoric_heat_capacity_MJ_per_m3_K": 2.84, "heat_carriers": {"median_free_path_nm": 7.4, "median_speed_km_per_s": 2.3, "median_lifetime_ps": 2.4, "percent_of_heat_capacity_that_carries_half_the_heat": 0.49}, "frequency_below_which_heat_is_carried_cm-1": {"50%": 49, "90%": 274}, "percent_of_heat_by_frequency_cm-1": {"0 to 50": 53, "50 to 100": 25, "100 to 150": 3, "150 to 200": 3, "200 to 250": 4, "250 to 300": 3, "300 to 350": 2, "350 to 400": 2, "over 400": 5}, "percent_of_heat_by_branch": {"1": 24, "2": 33, "3": 9, "4": 4, "5": 2, "6": 1, "7 to 108": 26}, "modes_that_carry_the_most_heat": [{"branch": 2, "at": "q = (1/7, 0, 0)", "equivalent_wavevectors": 2, "frequency_cm-1": 17, "speed_km_per_s": 2.6, "lifetime_ps": 44, "percent_of_heat": 9.2}, {"branch": 2, "at": "q = (1/7, 1/7, 0)", "equivalent_wavevectors": 4, "frequency_cm-1": 38, "speed_km_per_s": 3.6, "lifetime_ps": 4.7, "percent_of_heat": 4.1}, {"branch": 1, "at": "q = (0, 0, 1/3)", "equivalent_wavevectors": 2, "frequency_cm-1": 22, "speed_km_per_s": 2.3, "lifetime_ps": 12, "percent_of_heat": 3.0}, {"branch": 2, "at": "q = (0, 1/7, 0)", "equivalent_wavevectors": 2, "frequency_cm-1": 34, "speed_km_per_s": 3.6, "lifetime_ps": 5.2, "percent_of_heat": 2.9}, {"branch": 1, "at": "q = (1/7, 1/7, 0)", "equivalent_wavevectors": 4, "frequency_cm-1": 31, "speed_km_per_s": 3.1, "lifetime_ps": 4.4, "percent_of_heat": 2.8}, {"branch": 1, "at": "q = (1/7, 0, −1/3)", "equivalent_wavevectors": 2, "frequency_cm-1": 28, "speed_km_per_s": 2.6, "lifetime_ps": 8.9, "percent_of_heat": 2.6}, {"branch": 2, "at": "q = (1/7, 0, −1/3)", "equivalent_wavevectors": 2, "frequency_cm-1": 39, "speed_km_per_s": 3.4, "lifetime_ps": 5.3, "percent_of_heat": 2.6}, {"branch": 3, "at": "q = (1/7, 1/7, 0)", "equivalent_wavevectors": 4, "frequency_cm-1": 55, "speed_km_per_s": 4.1, "lifetime_ps": 2.2, "percent_of_heat": 2.5}], "heat_capacity_weighted_anharmonic_linewidth_percent_of_frequency": 6.2, "cubic_forces_at_classical_thermal_displacements_percent_of_harmonic": 19, "four_phonon_percent_of_heat_carrying_phonons_scattering": 27, "tunnelling_percent_of_conductivity": 50}, "ground_state": {"method": "r²SCAN", "program": "dft", "energy_above_hull_meV_per_atom": 0, "magnetic_order": "none"}, "notes_on_the_results": {"notes": ["The direction of the lowest principal value lies 3° from a.", "The conductivity would be 23% higher without four-phonon scattering, and unchanged in the relaxation-time approximation.", "Our own correction for the longest sound waves, which phono3py's mesh samples poorly, gives 8% of the conductivity.", "The grains' walls are taken to scatter every phonon. The conductivity in grains includes 0.59 W/(m K) of tunnelling, which was calculated again with the walls' scattering added to the modes' widths. The values by axis within one grain include tunnelling.", "Tunnelling isn't calculated again for the mean values without four-phonon scattering and with one isotope of each element, but is held at 0.59 W/(m K).", "By the fitted force constants, the lowest optical mode at Γ is 57 cm⁻¹, with 60% of its kinetic energy on Ba, 23% on O and 12% on Mg; and the lowest mode of the waves that double the cell, at q = (0, 0, 1/2), is 32 cm⁻¹, moving the atoms mostly along a, with 54% of its kinetic energy on Ba and 29% on O. Under 40 cm⁻¹ the fit can be off by tens of cm⁻¹, and can hide a weak instability. A mode can be low because its atoms are heavy, so these shares needn't show which atom is held most loosely.", "At 600 K its phonons are strongly damped. Heat then also shifts their frequencies, which is left out, and can change the value by a third or more.", "A separate calculation of its harmonic spectrum, by frozen waves, found no imaginary mode at its own wavevectors."]}, "run_times": {"this_property": ["Drawing of randomly displaced supercells: 4 s on 4 vCPUs (AMD EPYC).", "r²SCAN single point, 74 runs: from 5 s (108 atoms, 2 k-points) to 36 s (180 atoms, 6 k-points) on 16 vCPUs, summing to 17 min.", "r²SCAN DFPT permittivity and Born charges with their ground state (36 atoms, 24 k-points, further k-points of its own for the field's response): 29 s on 16 vCPUs (AMD EPYC).", "phono3py and FourPhonon, phonon Boltzmann transport with three-phonon scattering and randomly sampled four-phonon processes, after a fit of force constants to given forces (36 atoms, 147 three-phonon q-points): 12 min on 16 vCPUs (Intel Xeon).", "Together these used 7.7 vCPU-hours."]}}